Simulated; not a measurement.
{"fragment": "Mo(PhEt)2", "formula": "MoC16H20", "abbreviations": {"PhEt": "ethylbenzene, C8H10"}, "face": "Mo(111)", "about": "Part of a network of reactions for the thermal atomic layer deposition of Mo on itself. The slab was cut from the crystal at rev-vdW-DF2's lattice (a = 3.149 Å), and is 9.7 Å thick, with its lowest 50% of atoms held. In rev-vdW-DF2 its surface energy is 8% above that of the lowest face that was tried, (110). In rev-vdW-DF2's tests of this slab with Cl, CO and an adatom, a finer k-mesh than the energies' moved an energy of adsorption by up to 0.03 eV (1.5%), a wider cell (where the site was the same) by 0.010 eV (0.6%), and more held layers by 0.06 eV (3.7%), where the percentages are of those energies' mean size.", "method": "Plane-wave PAW DFT. rev-vdW-DF2 made the structures and vibrations, from starts that learned potentials proposed, and r²SCAN+rVV10, optB88-vdW and RPBE are single points on those structures. optB88-vdW is close kin to rev-vdW-DF2, so their agreement shows little, and RPBE has no dispersion, so it binds large fragments too weakly. A star marks what is adsorbed. Each fragment is alone in its cell on a clean face, where a film that grows is crowded and rough. Energies are electronic, with no zero-point energy unless they say so. The slab is Mo108, with its lowest 54 atoms held, in a cell of 1.55 nm² by 30 Å, with a dipole correction. Its k-mesh is 2×2 shifted for structures and 2×2 shifted for energies, which are extrapolated from a Gaussian smearing of 0.2 eV. Each energy had a search for lower electronic states. rev-vdW-DF2's also tested for a magnet, and the other methods have spin only where it found one. Free molecules and solids were relaxed in rev-vdW-DF2 too, in cells and meshes of their own, and each method has one cutoff for them and the slab. Atoms count as bonded within 1.22 times the sum of their covalent radii plus 0.1 Å, and hollows of different stacking aren't told apart. Wavenumbers are with the slab held still, so by the reduced mass the stretch of a bond to one of its atoms is too low, by up to about half where that atom is much the lighter.", "search": "The learned potential PET-MAD relaxed 112 starts, which were made by bringing the free molecule down onto the face, so a form that lies behind a barrier isn't among them. It then tried 96 changes to the lowest. Another learned potential relaxed 144 more starts. DFT relaxed 5 of the proposed structures. Its state came from none of those searches' starts, but from a second search or a saddle's descent.", "known_errors": ["Against 9 binding energies of H, O and small molecules on Ru, Rh and Ir, derived from measurements, the mean absolute error was 0.33 eV (29% of the mean size) in rev-vdW-DF2, 0.49 (43%) in r²SCAN+rVV10, 0.33 (29%) in optB88-vdW and 0.29 (25%) in RPBE. In rev-vdW-DF2, all of them were too strong. RPBE's error is mostly that of NH₃ and two alkanes, which it binds too weakly or not at all. In rev-vdW-DF2, 7 differences between them of over 0.2 eV (0.61 on average) were 25% off, and 100% had the right sign. So rev-vdW-DF2 missed our pass mark (0.2 eV and 25%, with differences under 50% off and 85% right in sign). Trends between faces are barely tested. No measured case had a halogen, a precursor or a large ligand, or was on Mo or a compound.", "In all 26 whole reactions that were checked against tabulated enthalpies (of metal halides, carbonyls and RuO₄), all four methods put the way from the gaseous precursor to the film too far uphill, by a mean 1.6 to 1.9 eV a molecule (47% to 57% of the mean size). Their spread doesn't show this error, and how it's shared among the steps is unknown.", "A random 75 early fragments were searched again, about three times as hard and from another seed. In rev-vdW-DF2 that found a state over 0.1 eV lower (3% of a mean formation energy) in 6 of them, by at most 0.8 eV. The larger ones among them had had about 50 to 65 starts on PET-MAD, where later ones have 112."], "first_starts_that_became_something_else_on_PET-MAD": {"MoH(cyclo[C(CH2CH3)CHCCHCHCH])(PhEt)*": 5, "MoH(PhEt)* + cyclo[C(CH2CH3)CCHCHCHCH]*": 1, "MoH(cyclo[C(CH2CH3)CCHCHCHCH])(PhEt)*": 1}, "adsorption_energy_eV": {"reaction": "Mo(PhEt)2(g) → Mo(PhEt)2*", "rev-vdW-DF2": -2.61, "r²SCAN+rVV10": -3.02, "optB88-vdW": -2.61, "RPBE": 0.31, "range": "3.33 eV, 156% of their mean size (0.41 eV without RPBE)", "signs": "differ, but only by RPBE's"}, "formation_energy_eV": {"reaction": "Mo(solid) + 16 CH4(g) → Mo(PhEt)2* + 22 H2(g)", "rev-vdW-DF2": 13.73, "r²SCAN+rVV10": 15.47, "optB88-vdW": 13.66, "RPBE": 19.11, "range": "5.45 eV, 35% of their mean size (1.81 eV without RPBE)", "signs": "agree"}, "desorption": {"about": "Whole, by detailed balance with an ideal gas, assuming that every collision sticks with no barrier, on 15 sites a nm². It may react sooner. The adsorbate's atoms vibrate harmonically on a rigid slab, with imaginary modes and those under 50 cm⁻¹ raised to that, which understates the entropy of what is loosely bound.", "°C": [200, 300, 400], "rev-vdW-DF2_zero_point_change_on_adsorbing_eV": -0.2, "free_energy_of_adsorption_at_10_Pa_eV": {"rev-vdW-DF2": [-1.36, -1.07, -0.78], "r²SCAN+rVV10": [-1.76, -1.47, -1.19], "optB88-vdW": [-1.35, -1.06, -0.78]}, "log10_rate_constant_per_s": {"rev-vdW-DF2": [-10.8, -5.8, -2.3], "r²SCAN+rVV10": [-15.1, -9.3, -5.3], "optB88-vdW": [-10.7, -5.7, -2.2], "range": [4.4, 3.6, 3.1]}, "unbound_at_this_structure_or_too_weakly_bound_for_a_rate_in": ["RPBE"]}, "in_rev-vdW-DF2": {"bonded": "Mo to 4 Mo; C to 1 Mo (×4); H to 1 Mo (×2); C to 2 Mo (×2)", "bonds_to_the_slab_Å": {"Mo1–Mo(s)": [2.64, 2.81, 3.1, 3.18], "C12–Mo(s)": [2.49], "H13–Mo(s)": [2.14], "C27–Mo(s)": [2.26], "C28–Mo(s)": [2.26, 2.5], "H29–Mo(s)": [2.1], "C30–Mo(s)": [2.38, 2.44], "C32–Mo(s)": [2.38], "C36–Mo(s)": [2.39]}, "own_bonds_Å": {"C2–C6": 1.53, "Mo1–C9": 2.37, "C6–C9": 1.51, "Mo1–C10": 2.29, "C9–C10": 1.44, "Mo1–C12": 2.28, "C10–C12": 1.43, "Mo1–C14": 2.29, "C12–C14": 1.44, "Mo1–C16": 2.32, "C14–C16": 1.42, "Mo1–C18": 2.36, "C9–C18": 1.42, "C16–C18": 1.43, "C20–C24": 1.53, "C24–C27": 1.52, "C27–C28": 1.47, "C28–C30": 1.47, "C30–C32": 1.46, "C32–C34": 1.39, "Mo1–C36": 2.46, "C27–C36": 1.49, "C34–C36": 1.44}, "bader_charge_e": -1.2, "bader_charges_e": {"Mo1": 0.66, "C2": 0.02, "C6": 0.04, "C9": -0.1, "C10": -0.18, "C12": -0.26, "C14": -0.13, "C16": -0.12, "C18": -0.12, "C20": 0.01, "C24": 0.05, "C27": -0.15, "C28": -0.27, "C30": -0.25, "C32": -0.17, "C34": -0.04, "C36": -0.29}, "work_function_eV": {"clean": 4.27, "with_it": 3.49}, "d_band_centre_of_the_bonded_atoms_when_clean_eV": -0.12, "largest_move_of_a_slab_atom_Å": 0.28, "wavenumbers_cm-1": "39 46 63 69 79 85 92 109 121 133 145 151 175 210 221 244 252 274 282 286 297 312 327 363 375 402 419 432 445 493 523 544 575 588 589 643 660 731 736 754 754 774 793 805 824 834 860 875 889 921 933 949 958 969 976 1010 1021 1041 1055 1057 1061 1074 1099 1099 1127 1130 1161 1198 1237 1242 1250 1260 1295 1307 1310 1325 1349 1356 1364 1374 1387 1390 1398 1415 1424 1439 1442 1446 1453 1455 1472 2534 2579 2783 2798 2851 2893 2899 2921 2934 2943 2968 2993 2995 2999 3001 3003 3073 3084 3092 3160", "poses_and_their_eV_above_it_on_the_structures_mesh": [["Mo to 4 Mo; C to 1 Mo (×4); H to 1 Mo (×2); C to 2 Mo (×2)", 0.0], ["Mo to 4 Mo; C to 1 Mo (×4); H to 1 Mo (×2)", 0.55], ["Mo to 4 Mo; C to 1 Mo (×3); H to 1 Mo (×2)", 0.76]], "structure_Å": "Mo1 0.00 0.00 1.88; C2 -0.66 3.84 3.71; H3 -1.00 3.42 4.67; H4 -1.43 3.64 2.95; H5 -0.59 4.93 3.83; C6 0.69 3.28 3.28; H7 1.48 3.64 3.97; H8 0.97 3.73 2.30; C9 0.86 1.78 3.18; C10 1.86 1.28 2.28; H11 2.38 1.97 1.61; C12 2.24 -0.10 2.27; H13 3.22 -0.35 1.76; C14 1.60 -1.03 3.16; H15 1.89 -2.08 3.16; C16 0.63 -0.54 4.06; H17 0.10 -1.23 4.71; C18 0.27 0.85 4.07; H19 -0.51 1.17 4.76; C20 -2.41 -3.29 3.15; H21 -1.94 -2.74 3.99; H22 -2.68 -4.29 3.53; H23 -1.65 -3.42 2.36; C24 -3.65 -2.57 2.63; H25 -4.19 -3.23 1.91; H26 -4.36 -2.42 3.47; C27 -3.45 -1.23 1.93; C28 -4.71 -0.58 1.51; H29 -5.62 -1.13 1.91; C30 -4.86 0.88 1.59; H31 -5.90 1.22 1.69; C32 -3.84 1.68 2.25; H33 -4.11 2.63 2.71; C34 -2.66 1.06 2.67; H35 -2.01 1.62 3.33; C36 -2.38 -0.33 2.44; H37 -1.78 -0.80 3.24; Mo(s) 0.18 0.03 -0.75; Mo(s) -1.95 -1.20 0.25; Mo(s) 0.19 2.50 0.07; Mo(s) 2.28 -1.27 0.08; Mo(s) -4.32 0.02 -0.63; Mo(s) -6.57 -1.37 0.05; Mo(s) -4.23 2.62 0.10"}, "doubts": ["Some of these results are doubtful; see the notes after them."], "notes_on_the_results": {"doubts": ["It has a ring that lies on the slab, and holds its Mo by only one carbon, so it's well on the way to splitting.", "In DFT 2 of its 5 starts didn't stay whole, and the lowest of those became MoH(PhEt)* + cyclo[C(CH2CH3)CHCCHCHCH]*, so this minimum may be a high and short-lived one, whose energy is no guide to how strongly the face binds it."]}, "run_times": ["a search for a fragment's poses with the learned potential PET-MAD (145 atoms): 2,066 s on 16 vCPUs (AMD EPYC).", "relaxations with a learned potential, and not DFT (145 atoms): 46 s on one shared H100.", "rev-vdW-DF2 relaxation of a slab, 6 runs (108 to 145 atoms): 110 to 3,135 s each on 16 vCPUs (AMD EPYC, Intel Xeon).", "rev-vdW-DF2 single point on a slab, with a search for lower electronic states, 3 runs (108 to 145 atoms): 114 to 1,089 s each on 16 vCPUs (AMD EPYC, Intel Xeon).", "r²SCAN+rVV10 single point on a slab, with a search for lower electronic states, 2 runs (108 to 145 atoms): 337 to 521 s each on 16 vCPUs (AMD EPYC).", "optB88-vdW single point on a slab, with a search for lower electronic states, 2 runs (108 to 145 atoms): 138 to 368 s each on 16 vCPUs (AMD EPYC, Intel Xeon).", "RPBE single point on a slab, with a search for lower electronic states, 2 runs (108 to 145 atoms): 93 to 95 s each on 16 vCPUs (AMD EPYC).", "rev-vdW-DF2 force constants of an adsorbate by finite differences in the DFT code, 7 runs (145 atoms): 1,410 to 3,007 s each on 16 vCPUs (AMD EPYC, Intel Xeon)."]}